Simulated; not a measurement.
{"formula": "Ti6O11", "space_group": "P-1", "property": "vacancy", "of": {"defect": "O vacancy", "charge": 0}, "method": {"name": "r²SCAN+U (U = 1.4 eV on Ti) supercell, relaxed in a fixed cell", "program": "dft"}, "notes": ["Those differ slightly, which adds to the error of any difference between the runs, and can by itself fail a check.", "Only the neutral defect was calculated, though in a crystal with a gap a charged one may cost less.", "An element's sites are numbered in the order in which the structure lists them.", "The remaining notes are on the crystal's structure and ground state.", "r²SCAN+U can choose the wrong magnetic order, or give one to a crystal that really has none.", "A U can give moments to a compound with one d electron that really has none, as it does the metal SrVO₃, and VO₂, whose ions really pair."], "caution": "The crystal's structure or ground state is in some doubt; see the notes after the results.", "structure": {"cell": {"a": 5.601, "b": 7.152, "c": 9.72, "alpha": 89.73, "beta": 79.42, "gamma": 71.28}, "sites": [["Ti", "2i", 0.1783, 0.3033, 0.0685], ["Ti", "2i", 0.1863, 0.8009, 0.0638], ["Ti", "2i", 0.2269, 0.366, 0.4175], ["Ti", "2i", 0.2213, 0.8651, 0.4183], ["Ti", "2i", 0.3094, 0.4318, 0.7593], ["Ti", "2i", 0.3163, 0.9357, 0.7552], ["O", "2i", 0.0038, 0.6035, 0.1074], ["O", "2i", 0.052, 0.9269, 0.2433], ["O", "2i", 0.1022, 0.1465, 0.4729], ["O", "2i", 0.1218, 0.484, 0.6128], ["O", "2i", 0.1907, 0.6999, 0.856], ["O", "2i", 0.2156, 0.0331, 0.9645], ["O", "2i", 0.3486, 0.2356, 0.2197], ["O", "2i", 0.369, 0.5773, 0.3467], ["O", "2i", 0.4014, 0.8032, 0.5775], ["O", "2i", 0.4337, 0.1445, 0.7043], ["O", "2i", 0.4814, 0.328, 0.9302]], "relaxed_in": "r²SCAN+U (U = 1.4 eV on Ti)", "starting_structure": "a measured one from the Crystallography Open Database"}, "values": {"formation_energy_with_its_atom_put_in_its_element_eV": null, "element_as": null, "change_of_net_moment_muB": null}, "ground_state": {"method": "r²SCAN+U", "program": "dft", "energy_above_hull_meV_per_atom": 4, "magnetic_order": "antiferromagnetic", "kind_of_order_is_decided_in_this_method": false}, "notes_on_the_results": {"notes": ["Its energy isn't settled. The crystal itself has a lower form, into which the defect lets it relax. With the atom put back, the supercell of 204 atoms relaxes to 1 meV per atom under the crystal, or 0.25 eV in all. There O has moved furthest, by 0.09 Å, and to within 0.1 Å the space group is P1. It changes the moments of atoms over 5.0 Å away by up to 0.5 μB, so the supercell has left the crystal's magnetic state. In a supercell of 204 atoms that repeats every 10.4 Å, the calculation gave 5.64 eV for the vacancy on O3, against O₂'s fitted energy. The vacancy is set against the supercell relaxed without it, which lies 0.25 eV under the undistorted crystal. The cell's net moment changed by 2.00 μB. A lone vacancy's energy in this crystal may be very different, so nothing here counts as a value. A learned potential (PET-OMat) gave DFT its first guess.", "The remaining notes are on the crystal's structure and ground state.", "The magnetic order is undecided, since the lowest states are too close to rank with confidence."]}, "run_times": {"this_property": ["Choice of a supercell: 1 s on 16 vCPUs (Intel Xeon).", "The learned potential PET-OMat, relaxations of a supercell with a vacancy (203 atoms, 11 defect positions): 3.9 min on 16 vCPUs (AMD EPYC).", "r²SCAN+U relaxation in a fixed cell, 47 runs (6 k-points, spin-polarised): from 24 min (203 atoms, 13 steps) to 76 min (203 atoms, 23 steps) on 16 vCPUs (AMD EPYC), summing to 32 h.", "r²SCAN+U relaxation in a fixed cell, 2 runs (203 atoms, 6 k-points, spin-polarised): 29 min (22 steps) and 31 min (24 steps) on 32 vCPUs (AMD EPYC).", "r²SCAN+U single point, 2 runs (68 atoms, spin-polarised): 62 s (18 k-points) and 99 s (72 k-points) on 16 vCPUs (AMD EPYC).", "r²SCAN+U single point, 9 runs (24 k-points, spin-polarised): from 14 min to 25 min (both of those: 203 atoms) on 32 vCPUs (AMD EPYC), summing to 2.5 h.", "r²SCAN+U relaxation in a fixed cell (203 atoms, 6 k-points, spin-polarised, 16 steps): 4.1 h on 32 vCPUs (AMD EPYC).", "Together these used 765 vCPU-hours.", "Its runs, timed or not, include those on the perfect crystal, but not any shared ones behind its element's energy."]}}